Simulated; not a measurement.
{"material": "amorphous Mg₀.₈Ga₀.₂O₁.₁ on monolayer WSe₂", "family": "amorphous insulators on monolayer channels", "design": {"channel": "WSe2", "host": "Mg", "guest": "Ga", "share": 0.2, "nitrogen": 0}, "what": "one periodic stack of amorphous Mg₀.₈Ga₀.₂O₁.₁ and monolayer WSe₂, with two interfaces", "formula": "Ga14Mg56W12H8O81Se24", "method": "A stack is periodic, with one perfect trigonal prismatic sheet of 12 formula units between the two faces of a film of the insulator. The film was melted and quenched alone by the learned potential PET-MAD, with every mass set to 25 u, and four hydrogens on each face, which extra anions balance (two H₂O in an oxide). Restraints kept it within 21 Å, the anions apart, and each hydrogen on an anion near its face. That potential, with D3's dispersion, laid the sheet on the film and set the stack's height. Then r²SCAN+rVV10 relaxed its atoms for up to about eight steps at Γ, and r²SCAN at one other k-point lined up the sheet and the film's middle by the potentials at their atoms. The insulator's edges are medians over 6 cells of the glass alone, which PET-MAD quenched and r²SCAN relaxed. They are from PBE0 with 1/ε∞ of exact exchange, in one snapshot of PET-MAD's zero-point and 300 K vibrations. The sheet is cut from the 2H crystal, as r²SCAN+rVV10 relaxes that. Its edges are the free sheet's in HSE06, each moved as spin–orbit coupling moves r²SCAN's. The code is our DFT code, but for the crystal, the spin–orbit shifts and the glass's ε∞, which are VASP's.", "check_against_measurements": {"summary": "This method failed its check, against 20 barriers for holes by photoemission on MoS₂ and WS₂ of one or more layers. A change of insulator was 1.31 eV off (root mean square), where 0.5 was allowed and predicting no change gives 1.28. The values were 1.0 eV off, and the worst, one each of TiO₂ and ZnO, 2.5 eV. Three changes of channel on silica were 0.95 eV off, against 0.57. Six conduction edges by internal photoemission were from 0.4 eV too low to 1.4 eV too high. These figures are from before hydrogen was tethered to the anions in the melt. The channel's gap, which the barrier for electrons subtracts, is unchecked, as are the density, the permittivity and the bonds.", "properties": {}}, "caveats": ["The barriers rest on the dipoles of the film's faces, which the potential and the assumed amount of hydrogen set, and the standard errors leave that out. The potential feels no long-range field, and nothing keeps a film unpolarised. So a stack's barriers are for the film's middle, between faces whose own can differ by 2 eV. An insulator that is grown on a sheet may meet it quite differently, and its screening of the sheet's gap isn't included.", "A stack has a gap if r²SCAN gives it over 0.3 eV at its one k-point. The others are averaged in, and the mean is unsound if they are the majority.", "By our own rule, a cell is partly crystallised if its cations' strongest Bragg peak is over half a perfect crystal's. Glassy ones have 0.15 to 0.4 of it, and some lie between.", "The hybrid's gaps of these glasses can miss those of real films by about 2 eV either way. Silica's is 9.9 eV against a measured 8.9 (Afanas'ev and Stesmans, 2000).", "The quick quench leaves defects in some films, such as molecules of water, or silicon with under four anions."], "this_stack": {"electron_barrier_ev": 1.118, "hole_barrier_ev": 2.457, "r2scan_gap_at_one_k_point_ev": 2.016}, "mean_of_all_stacks": {"electron_barrier_ev": 1.534, "hole_barrier_ev": 2.04, "percent_with_a_gap": 100.0}, "partly_crystallised": false, "strongest_bragg_peak_of_the_cations": 0.211, "closest_pair_across_without_hydrogen": {"atoms": "Se–O", "angstrom": 3.06}, "hydrogens_on_no_anion": 0, "oxygens_with_two_or_more_hydrogens": 0, "quench_ps": 15.0, "structure_from_learned_potential": {"lattice_angstrom": [[11.424, 0.0, 0.0], [-5.712, 9.894, 0.0], [0.0, 0.0, 26.485]], "sites_fractional": [["W", 0.1461, 0.654, 0.0672], ["Se", 0.8132, 0.322, 0.0048], ["Se", 0.8136, 0.3219, 0.1302], ["W", 0.3123, 0.9871, 0.0664], ["Se", 0.9798, 0.6546, 0.0046], ["Se", 0.9804, 0.655, 0.1304], ["W", 0.1473, 0.1554, 0.0669], ["Se", 0.8125, 0.8208, 0.0051], ["Se", 0.8144, 0.822, 0.1308], ["W", 0.3124, 0.4871, 0.0682], ["Se", 0.9791, 0.1545, 0.0046], ["Se", 0.9804, 0.1551, 0.1295], ["W", 0.4797, 0.821, 0.0683], ["Se", 0.1475, 0.488, 0.0046], ["Se", 0.146, 0.4882, 0.1305], ["W", 0.4795, 0.3223, 0.0672], ["Se", 0.1459, 0.9877, 0.0041], ["Se", 0.147, 0.9883, 0.1295], ["W", 0.6474, 0.6544, 0.0687], ["Se", 0.3135, 0.3224, 0.0041], ["Se", 0.3127, 0.3205, 0.1303], ["W", 0.8128, 0.9876, 0.0679], ["Se", 0.4809, 0.6544, 0.0069], ["Se", 0.4795, 0.6541, 0.1314], ["W", 0.6463, 0.1555, 0.0675], ["Se", 0.314, 0.8201, 0.0044], ["Se", 0.3122, 0.8206, 0.1295], ["W", 0.8133, 0.4887, 0.0678], ["Se", 0.4802, 0.1555, 0.0042], ["Se", 0.4771, 0.1535, 0.1288], ["W", 0.9798, 0.821, 0.0674], ["Se", 0.6472, 0.4893, 0.0049], ["Se", 0.6461, 0.4865, 0.1311], ["W", 0.9805, 0.3224, 0.0674], ["Se", 0.6452, 0.9877, 0.0059], ["Se", 0.6466, 0.9892, 0.1306], ["Ga", 0.0429, 0.718, 0.3846], ["Mg", 0.9621, 0.4175, 0.5636], ["O", 0.7064, 0.3079, 0.7003], ["O", 0.4695, 0.4808, 0.3689], ["O", 0.859, 0.6253, 0.3564], ["O", 0.2896, 0.304, 0.5959], ["Mg", 0.6546, 0.5882, 0.7906], ["Mg", 0.2198, 0.8305, 0.5331], ["Mg", 0.6753, 0.1837, 0.3402], ["O", 0.8037, 0.1912, 0.7786], ["Ga", 0.4589, 0.1383, 0.55], ["Mg", 0.2241, 0.5777, 0.631], ["O", 0.7301, 0.7662, 0.8205], ["Mg", 0.6195, 0.1393, 0.6573], ["O", 0.5354, 0.1388, 0.804], ["Mg", 0.0479, 0.9842, 0.3104], ["Mg", 0.2166, 0.5791, 0.3587], ["Ga", 0.9009, 0.8832, 0.6005], ["Mg", 0.9717, 0.3446, 0.8145], ["Ga", 0.6714, 0.4231, 0.5934], ["Mg", 0.7474, 0.4918, 0.7151], ["Mg", 0.9047, 0.3975, 0.6775], ["Mg", 0.0099, 0.2564, 0.3151], ["O", 0.8974, 0.38, 0.4705], ["Mg", 0.9962, 0.2757, 0.4872], ["Mg", 0.8751, 0.654, 0.5187], ["O", 0.5153, 0.21, 0.3264], ["O", 0.6508, 0.4109, 0.783], ["Mg", 0.3096, 0.07, 0.3493], ["Mg", 0.894, 0.2957, 0.404], ["Mg", 0.9001, 0.9109, 0.7931], ["O", 0.2744, 0.837, 0.7474], ["Mg", 0.3567, 0.4907, 0.8404], ["O", 0.8759, 0.3163, 0.3314], ["O", 0.6667, 0.6707, 0.4406], ["O", 0.9981, 0.4426, 0.7495], ["Mg", 0.212, 0.969, 0.7527], ["Mg", 0.0456, 0.569, 0.4747], ["O", 0.5696, 0.4872, 0.6271], ["O", 0.8183, 0.1528, 0.6643], ["Ga", 0.871, 0.1262, 0.7277], ["Mg", 0.4669, 0.9565, 0.7732], ["O", 0.6448, 0.9056, 0.5182], ["O", 0.2566, 0.5863, 0.708], ["O", 0.5859, 0.989, 0.6053], ["O", 0.1307, 0.4591, 0.5178], ["Mg", 0.2683, 0.3732, 0.3935], ["Mg", 0.6254, 0.8043, 0.7662], ["Mg", 0.9194, 0.7639, 0.7032], ["O", 0.933, 0.0531, 0.3384], ["O", 0.7254, 0.6459, 0.7186], ["O", 0.0084, 0.0629, 0.5824], ["O", 0.5939, 0.196, 0.2351], ["Ga", 0.7036, 0.0745, 0.5525], ["Mg", 0.6166, 0.8066, 0.8657], ["Ga", 0.6838, 0.2643, 0.7683], ["O", 0.6385, 0.4074, 0.4292], ["O", 0.8412, 0.457, 0.6092], ["O", 0.1183, 0.0913, 0.4829], ["Ga", 0.3064, 0.5709, 0.4967], ["Mg", 0.5022, 0.652, 0.4019], ["O", 0.4662, 0.5611, 0.515], ["O", 0.9289, 0.6574, 0.4486], ["Mg", 0.8002, 0.6701, 0.2908], ["O", 0.4065, 0.2349, 0.5067], ["O", 0.6203, 0.9981, 0.3098], ["O", 0.404, 0.6442, 0.6063], ["O", 0.0909, 0.2544, 0.2473], ["O", 0.1133, 0.8938, 0.3582], ["Mg", 0.4062, 0.2905, 0.6459], ["Ga", 0.2616, 0.3039, 0.2797], ["O", 0.2694, 0.098, 0.6806], ["O", 0.5294, 0.7365, 0.6987], ["Mg", 0.4935, 0.5785, 0.3032], ["O", 0.0642, 0.2895, 0.4133], ["Ga", 0.405, 0.5632, 0.7222], ["O", 0.7424, 0.9886, 0.892], ["O", 0.344, 0.382, 0.7037], ["O", 0.5175, 0.8516, 0.4136], ["O", 0.987, 0.8219, 0.2658], ["O", 0.3154, 0.2015, 0.4024], ["Mg", 0.4167, 0.4903, 0.5845], ["O", 0.2886, 0.9493, 0.4693], ["Mg", 0.1738, 0.8149, 0.2951], ["O", 0.7411, 0.8365, 0.6281], ["Mg", 0.5345, 0.4381, 0.4858], ["O", 0.9946, 0.075, 0.8356], ["O", 0.7968, 0.9465, 0.7348], ["Mg", 0.2022, 0.1461, 0.556], ["Mg", 0.3415, 0.8227, 0.4428], ["Mg", 0.9873, 0.2128, 0.62], ["O", 0.694, 0.488, 0.5288], ["Mg", 0.2096, 0.9341, 0.6383], ["O", 0.9462, 0.6033, 0.6944], ["Mg", 0.1399, 0.4013, 0.7365], ["O", 0.5714, 0.9023, 0.8133], ["O", 0.0858, 0.6313, 0.3232], ["Mg", 0.5721, 0.3448, 0.2634], ["Ga", 0.4749, 0.8613, 0.3456], ["Mg", 0.9342, 0.9966, 0.511], ["O", 0.2961, 0.9208, 0.2406], ["O", 0.409, 0.6824, 0.3331], ["O", 0.356, 0.9222, 0.3349], ["O", 0.6058, 0.1436, 0.5172], ["O", 0.8306, 0.2819, 0.8664], ["Ga", 0.7608, 0.5917, 0.4154], ["O", 0.2628, 0.1509, 0.7797], ["Mg", 0.3744, 0.8013, 0.6893], ["O", 0.6986, 0.1675, 0.4123], ["O", 0.337, 0.7488, 0.5127], ["Mg", 0.6595, 0.7391, 0.5073], ["O", 0.0595, 0.2112, 0.7109], ["Mg", 0.6322, 0.6657, 0.6599], ["Mg", 0.0041, 0.0984, 0.411], ["O", 0.4801, 0.5875, 0.7841], ["O", 0.4475, 0.646, 0.8863], ["Mg", 0.1845, 0.2198, 0.8323], ["O", 0.2255, 0.1355, 0.2992], ["O", 0.4376, 0.4122, 0.2612], ["O", 0.1643, 0.6754, 0.4177], ["Mg", 0.5028, 0.3333, 0.3753], ["Ga", 0.2153, 0.1985, 0.7195], ["O", 0.283, 0.0089, 0.571], ["Mg", 0.894, 0.4918, 0.3096], ["O", 0.7534, 0.4922, 0.2688], ["O", 0.3695, 0.3329, 0.8558], ["O", 0.2041, 0.3937, 0.3263], ["Mg", 0.4809, 0.811, 0.5668], ["Mg", 0.4552, 0.265, 0.8121], ["Mg", 0.0092, 0.6533, 0.6217], ["Mg", 0.1128, 0.643, 0.7339], ["Ga", 0.2781, 0.1018, 0.4607], ["O", 0.5354, 0.9819, 0.7032], ["O", 0.5407, 0.2375, 0.6095], ["O", 0.2188, 0.7573, 0.6376], ["O", 0.023, 0.8758, 0.7562], ["Mg", 0.4698, 0.0392, 0.2738], ["O", 0.0496, 0.4146, 0.6294], ["Mg", 0.697, 0.0881, 0.8417], ["O", 0.3146, 0.5484, 0.4284], ["O", 0.0035, 0.8252, 0.6337], ["O", 0.6805, 0.7403, 0.3026], ["O", 0.8485, 0.8068, 0.5345], ["O", 0.0398, 0.6565, 0.544], ["Mg", 0.7477, 0.9279, 0.3137], ["Mg", 0.6732, 0.004, 0.4484], ["O", 0.1633, 0.3782, 0.8106], ["Mg", 0.6983, 0.2925, 0.4654], ["Mg", 0.6701, 0.9344, 0.6679], ["O", 0.8825, 0.2111, 0.555], ["O", 0.8676, 0.0686, 0.4603], ["H", 0.6522, 0.2079, 0.2073], ["H", 0.2716, 0.9356, 0.2077], ["H", 0.0652, 0.2048, 0.2161], ["H", 0.9901, 0.8314, 0.2296], ["H", 0.7811, 0.0233, 0.9244], ["H", 0.9302, 0.0616, 0.862], ["H", 0.8302, 0.3153, 0.8996], ["H", 0.4305, 0.6277, 0.9217]]}, "structure_after_r2scan": {"lattice_angstrom": [[11.424, 0.0, 0.0], [-5.712, 9.894, 0.0], [0.0, 0.0, 26.485]], "sites_fractional": [["W", 0.0933, 0.5539, 0.0673], ["Se", 0.7605, 0.2212, 0.0046], ["Se", 0.7611, 0.2207, 0.1299], ["W", 0.2601, 0.8866, 0.067], ["Se", 0.9264, 0.5541, 0.0044], ["Se", 0.9268, 0.5539, 0.1308], ["W", 0.0946, 0.0545, 0.0678], ["Se", 0.7595, 0.7208, 0.0046], ["Se", 0.7603, 0.7205, 0.1313], ["W", 0.2593, 0.3863, 0.0682], ["Se", 0.9273, 0.0536, 0.0051], ["Se", 0.9275, 0.0544, 0.1308], ["W", 0.4262, 0.72, 0.0682], ["Se", 0.0942, 0.3873, 0.0043], ["Se", 0.0934, 0.3884, 0.1309], ["W", 0.4271, 0.2214, 0.0673], ["Se", 0.093, 0.8872, 0.0045], ["Se", 0.0936, 0.8869, 0.1303], ["W", 0.594, 0.5541, 0.0681], ["Se", 0.26, 0.2209, 0.0044], ["Se", 0.2611, 0.2205, 0.1312], ["W", 0.7596, 0.8868, 0.0681], ["Se", 0.4261, 0.5523, 0.0058], ["Se", 0.4265, 0.5534, 0.1314], ["W", 0.5933, 0.0534, 0.0673], ["Se", 0.2606, 0.7199, 0.0042], ["Se", 0.2592, 0.72, 0.1307], ["W", 0.7598, 0.3879, 0.0676], ["Se", 0.4271, 0.0543, 0.004], ["Se", 0.4268, 0.0541, 0.1294], ["W", 0.9261, 0.7203, 0.0676], ["Se", 0.5937, 0.3882, 0.0043], ["Se", 0.5933, 0.3875, 0.1308], ["W", 0.9282, 0.2216, 0.0675], ["Se", 0.5925, 0.8855, 0.005], ["Se", 0.5929, 0.8874, 0.1311], ["Ga", 0.0513, 0.7333, 0.3846], ["Mg", 0.9771, 0.4442, 0.5643], ["O", 0.7192, 0.3356, 0.7007], ["O", 0.4829, 0.4995, 0.3679], ["O", 0.8658, 0.6378, 0.3557], ["O", 0.3075, 0.3314, 0.5954], ["Mg", 0.6701, 0.6192, 0.792], ["Mg", 0.2336, 0.855, 0.532], ["Mg", 0.6828, 0.1954, 0.34], ["O", 0.8171, 0.2206, 0.7797], ["Ga", 0.4728, 0.1646, 0.5502], ["Mg", 0.2393, 0.6052, 0.632], ["O", 0.7441, 0.7973, 0.8226], ["Mg", 0.6338, 0.1675, 0.657], ["O", 0.5514, 0.1688, 0.8055], ["Mg", 0.0564, 0.9954, 0.3099], ["Mg", 0.2265, 0.5962, 0.3603], ["Ga", 0.9158, 0.9112, 0.6006], ["Mg", 0.9855, 0.3748, 0.8155], ["Ga", 0.6852, 0.4514, 0.5935], ["Mg", 0.7575, 0.5198, 0.7145], ["Mg", 0.9179, 0.4244, 0.678], ["Mg", 0.0211, 0.271, 0.3138], ["O", 0.909, 0.401, 0.4668], ["Mg", 0.0104, 0.3015, 0.486], ["Mg", 0.89, 0.6816, 0.5185], ["O", 0.5276, 0.2269, 0.3253], ["O", 0.6646, 0.4403, 0.7836], ["Mg", 0.3188, 0.0848, 0.3494], ["Mg", 0.9038, 0.3094, 0.4023], ["Mg", 0.9137, 0.9407, 0.7938], ["O", 0.2875, 0.8654, 0.7485], ["Mg", 0.3719, 0.5212, 0.8425], ["O", 0.8836, 0.3277, 0.3293], ["O", 0.6799, 0.6937, 0.4397], ["O", 0.012, 0.4705, 0.7501], ["Mg", 0.2247, 0.9973, 0.7536], ["Mg", 0.0559, 0.5896, 0.4741], ["O", 0.5858, 0.5154, 0.6294], ["O", 0.8329, 0.1822, 0.6651], ["Ga", 0.8845, 0.1559, 0.7288], ["Mg", 0.4807, 0.9867, 0.7736], ["O", 0.6588, 0.9292, 0.5176], ["O", 0.2711, 0.6142, 0.7092], ["O", 0.6012, 0.0159, 0.6052], ["O", 0.1423, 0.484, 0.5165], ["Mg", 0.2814, 0.3913, 0.3921], ["Mg", 0.6394, 0.8341, 0.7674], ["Mg", 0.9338, 0.7924, 0.7037], ["O", 0.9426, 0.0672, 0.3373], ["O", 0.7398, 0.6767, 0.7203], ["O", 0.0233, 0.0913, 0.5823], ["O", 0.5735, 0.2025, 0.2259], ["Ga", 0.7168, 0.0991, 0.5516], ["Mg", 0.6294, 0.8385, 0.8673], ["Ga", 0.6984, 0.2942, 0.7688], ["O", 0.6487, 0.4262, 0.43], ["O", 0.8545, 0.4833, 0.609], ["O", 0.1313, 0.1144, 0.4822], ["Ga", 0.319, 0.5949, 0.4955], ["Mg", 0.5145, 0.6707, 0.401], ["O", 0.4779, 0.5857, 0.5145], ["O", 0.94, 0.6787, 0.4481], ["Mg", 0.8069, 0.6813, 0.2899], ["O", 0.4185, 0.2589, 0.5063], ["O", 0.6292, 0.0134, 0.3071], ["O", 0.4193, 0.6713, 0.6069], ["O", 0.0985, 0.2603, 0.2454], ["O", 0.1222, 0.908, 0.3579], ["Mg", 0.4207, 0.3179, 0.6467], ["Ga", 0.2704, 0.3128, 0.2783], ["O", 0.2822, 0.1261, 0.681], ["O", 0.5435, 0.7654, 0.6999], ["Mg", 0.4992, 0.5919, 0.3019], ["O", 0.0769, 0.3094, 0.4109], ["Ga", 0.4197, 0.5919, 0.7236], ["O", 0.7438, 0.0205, 0.8957], ["O", 0.3574, 0.4103, 0.7047], ["O", 0.5291, 0.8698, 0.4116], ["O", 0.9957, 0.8321, 0.2657], ["O", 0.3267, 0.2202, 0.4008], ["Mg", 0.4334, 0.5184, 0.5849], ["O", 0.3026, 0.9735, 0.4682], ["Mg", 0.1819, 0.8259, 0.2951], ["O", 0.7567, 0.8654, 0.629], ["Mg", 0.5459, 0.4606, 0.4861], ["O", 0.0087, 0.1037, 0.8374], ["O", 0.81, 0.976, 0.736], ["Mg", 0.2173, 0.173, 0.5558], ["Mg", 0.3547, 0.8465, 0.4417], ["Mg", 0.9984, 0.2391, 0.6194], ["O", 0.7051, 0.5232, 0.5302], ["Mg", 0.2239, 0.9612, 0.6384], ["O", 0.9577, 0.6301, 0.6945], ["Mg", 0.155, 0.43, 0.7383], ["O", 0.5839, 0.9316, 0.814], ["O", 0.0937, 0.6433, 0.3242], ["Mg", 0.578, 0.3577, 0.262], ["Ga", 0.4839, 0.8768, 0.3437], ["Mg", 0.9481, 0.024, 0.5111], ["O", 0.3043, 0.915, 0.2388], ["O", 0.4165, 0.6977, 0.3318], ["O", 0.3658, 0.9392, 0.3341], ["O", 0.6185, 0.1689, 0.5173], ["O", 0.8439, 0.3147, 0.8671], ["Ga", 0.7708, 0.6102, 0.4153], ["O", 0.2776, 0.1801, 0.7808], ["Mg", 0.3884, 0.8295, 0.6902], ["O", 0.7076, 0.1823, 0.4114], ["O", 0.3514, 0.7732, 0.5119], ["Mg", 0.6732, 0.7607, 0.5072], ["O", 0.0733, 0.2391, 0.7141], ["Mg", 0.647, 0.6953, 0.6611], ["Mg", 0.0177, 0.118, 0.4106], ["O", 0.4943, 0.6163, 0.7856], ["O", 0.4631, 0.677, 0.889], ["Mg", 0.1984, 0.2494, 0.8332], ["O", 0.2358, 0.1431, 0.2964], ["O", 0.4452, 0.4251, 0.2594], ["O", 0.1773, 0.6968, 0.4181], ["Mg", 0.5157, 0.3515, 0.3748], ["Ga", 0.2298, 0.2275, 0.7205], ["O", 0.297, 0.0335, 0.5707], ["Mg", 0.9028, 0.5048, 0.3091], ["O", 0.7617, 0.5025, 0.2674], ["O", 0.3837, 0.3619, 0.8578], ["O", 0.2164, 0.4054, 0.324], ["Mg", 0.4956, 0.8364, 0.5664], ["Mg", 0.4704, 0.2948, 0.8137], ["Mg", 0.0227, 0.6802, 0.6219], ["Mg", 0.1259, 0.6713, 0.734], ["Ga", 0.2917, 0.1259, 0.4605], ["O", 0.549, 0.0111, 0.7035], ["O", 0.5546, 0.2653, 0.6092], ["O", 0.2312, 0.7829, 0.6391], ["O", 0.0359, 0.9037, 0.7572], ["Mg", 0.4733, 0.0513, 0.2714], ["O", 0.0639, 0.4418, 0.6299], ["Mg", 0.706, 0.119, 0.8426], ["O", 0.3261, 0.5665, 0.4273], ["O", 0.0182, 0.853, 0.634], ["O", 0.6884, 0.7543, 0.3004], ["O", 0.864, 0.8348, 0.5345], ["O", 0.0531, 0.6806, 0.5438], ["Mg", 0.7564, 0.9422, 0.3118], ["Mg", 0.6855, 0.0204, 0.4471], ["O", 0.1776, 0.4086, 0.8127], ["Mg", 0.7096, 0.3091, 0.4633], ["Mg", 0.6847, 0.9631, 0.6685], ["O", 0.8952, 0.2375, 0.5543], ["O", 0.8811, 0.0934, 0.4594], ["H", 0.6563, 0.2234, 0.2093], ["H", 0.2789, 0.9258, 0.2054], ["H", 0.0693, 0.1917, 0.2197], ["H", 0.0014, 0.842, 0.2295], ["H", 0.7907, 0.0587, 0.9266], ["H", 0.9456, 0.0921, 0.864], ["H", 0.8445, 0.3494, 0.9001], ["H", 0.4422, 0.6565, 0.9241]]}, "definitions": "The barrier for holes is the channel's valence edge less the insulator's, and that for electrons is the insulator's conduction edge less the channel's. By our own rule, the glass's valence edge passes over one filled level for every 20 anions, which in oxides usually puts it 0.2 to 0.7 eV under the highest, and with nitrogen can put it further. Its conduction edge passes over up to as many empty levels that are spread over fewer than ten atoms.", "run_times": ["r²SCAN and HSE06 on the channel in our DFT code, 2 runs (3 to 12 atoms): 24 to 45 s each on 16 vCPUs (AMD EPYC, Intel Xeon).", "melt, quench and vibrations of the glass with PET-MAD, 6 runs (126 atoms): 2,726 to 3,379 s each on 4 vCPUs (AMD EPYC).", "r²SCAN relaxation of the glass in our DFT code, 6 runs (126 atoms): 96 to 227 s each on 16 vCPUs (AMD EPYC).", "levels of the glass in our DFT code, once with HSE06 and twice with dielectric-dependent PBE0, 6 runs (126 atoms): 321 to 551 s each on 16 vCPUs (AMD EPYC).", "melt and quench of the film with PET-MAD, 16 runs (159 atoms): 1,903 to 3,832 s each on 4 vCPUs (AMD EPYC).", "relaxation of the sheet on the film with PET-MAD and D3, 16 runs (195 atoms): 452 to 760 s each on 4 vCPUs (AMD EPYC).", "r²SCAN+rVV10 relaxation of the stack in our DFT code, 16 runs (195 atoms): 82 to 324 s each on 16 vCPUs (AMD EPYC, Intel Xeon)."]}